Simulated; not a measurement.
{"what": "Modifying a surface, as before an etch: H replaced by F, on Si₀.₅Ge₀.₅(100)-(2×1), with one H on each dimer atom", "coverage": "6 exchanges in the cell, which is 4.9 per nm², or 3/4 for each (1×1) cell of the unreconstructed face", "series": "The coverage changes, through 1, 2, 4, 6 and 8 in the cell.", "method": "Plane-wave PAW DFT in our DFT code, with a smooth cutoff centred on 570 eV, a Γ-centred 3×3 mesh, a dipole correction, and Gaussian smearing of 0.02 eV, extrapolated to zero. Slabs and gases were relaxed in r²SCAN+rVV10. RPBE, rev-vdW-DF2 and HSE06 are single points on the r²SCAN+rVV10 structures and lattice, and of those only rev-vdW-DF2 has dispersion. The cell keeps the untreated lattice, so a modified layer can be strained. Energies have no zero-point, thermal or spin–orbit terms, and none is a barrier. Each slab's energy had a search for lower electronic states, spin-polarised ones included (a lighter one in HSE06). Each gas is the lowest of a few shapes, in each functional's own lowest spin, which needn't be the measured ground state.", "starting_surface": "Ge₂₈H₂₄Si₂₈, over 122.5 Å². The slab was cut from the bulk crystal, with 7 atomic layers and an H-capped back. The lowest 2 layers and their H are held. The alloy is one random arrangement, with each layer half Ge and every dimer Si–Ge, whereas Ge gathers at a real face.", "search": "Basin hopping with short anneals, on the learned potentials PET-MAD-XS and PET-MAD-S (1.6), which have no spin, tried 7,932 structures, with the added atoms on the surface, in its bonds and beneath it. From the lowest, 400 more were tried on another learned potential. The lowest structures at a neighbouring coverage (after a further search) and with other added elements were also tried here, first on a learned potential. The structure shown was missed by this coverage's own search, and found by a further search from a neighbouring coverage's lowest. The surface's own atoms could move, but none was added or lost beyond the exchange, which fixes only the net composition. A structure didn't count if a molecule had come off (but for a hydride that hydrogen bonds hold), if two like added atoms had bonded, if one lay among the held atoms, or if it stood over 6 Å above the starting top. In a rebuilt layer Si and Ge could change places, so its mean, and its step from a plain overlayer, can include that gain. DFT calculated 24 of them and relaxed 19, with PET-MAD-S choosing the optimiser's steps. The lowest in this cell needn't be the real surface's form, nor one that it can reach.", "known_errors": "This kind's check against measurements passed for structures, and missed for energies and levels. In r²SCAN+rVV10, 25 bond lengths of adatoms on metals, Si and Ge were off by a mean 1.3% (0.03 Å), and the commonest site was right in all 30 layers, though for I on Ni(100) the lowest structure was a rebuilt one, and not the measured overlayer. It overbound H, O, Cl and I on metals by a mean 12% of the bond to the free atom (0.41 eV in 14 cases, against a mark of 8%), and by 28% in the four with a halogen. On those 14, rev-vdW-DF2 erred by 12% and RPBE by 5%. They take the lowest calculated coverage, which can be below the measured one. In r²SCAN+rVV10, eight changes of a work function, ionisation energy or electron affinity were off by a mean 38% (0.51 eV, against a mark of 25%), and 11 of 12 measured signs were right. The largest error was 87% (2.6 eV), for O on diamond, where the search found a rebuilt layer that the real surface needn't have. No binding energy was checked on a semiconductor. Against nine measured enthalpies of reactions among main-group gases, the bare electronic energies were off by a mean 2% (0.16 eV) in r²SCAN+rVV10, 8% in RPBE, 5% in rev-vdW-DF2 and 2% in HSE06. Against four of tungsten's fluorides, which also lack spin–orbit coupling, r²SCAN+rVV10 overbound by a mean 7% (0.9 eV). Removal energies haven't been checked against measurements, and aren't etch rates. They can jump by several eV between coverages, with how well the hole heals. Of about 1,600 whose remaining atoms another calculation also reached, a fifth were over 10% lower with the rest in its lowest known form. RPBE's removal energies can be far below the others'. In one test each on Si, TiN and HfO₂, relaxing the slabs in RPBE at its own volume raised them by 1, 5 and 19% (up to 0.65 eV), which closed under a fifth of that difference. A second search, twice as hard and from another seed, ended over 0.05 eV a cell above or below the first in 3 of 78 plain overlayers, and in 33 of 76 rebuilt layers. Those 33 differed by a median 3% of the mean reaction energy (0.04 eV), and four by over 10%. On the same structures and one k-point, VASP differed from our DFT code by a mean 0.7% in both 173 reaction energies (0.01 eV) and 100 removal energies (0.03 eV). Lower structures can still have been missed. A rebuilt layer's shift of levels depends on the structure that its search ended in, which all the methods share. In 76 such layers a second search moved it by a mean 22% (0.24 eV) in r²SCAN+rVV10, and by up to 2 eV, with a change of sign. It moved 78 plain overlayers' shifts by a mean 4%, and seven of those by 0.05 to 0.5 eV.", "lowest_structure_in_r²SCAN+rVV10": "Back bonds broken in the cell, besides those of the atoms that were exchanged: 12. Added atoms that lie beneath a neighbour: 0. Atoms other than H, N, O, S and halogens that lie over 1.2 Å from the starting places that they best match: 2 Ge (up to 5.2 Å) and 3 Si (up to 4.8 Å; 1 lifted by over 1.5 Å, and at most 2.1). New bonds among the surface's own atoms: 4 Ge–Ge, 3 Si–Si and 3 Ge–Si.", "reaction_energies_eV (negative is downhill)": [{"reaction": "H(surface) + HF(g) → F(surface) + H₂(g)", "mean_from_the_starting_surface": {"r²SCAN+rVV10": -0.88, "RPBE": -0.81, "rev-vdW-DF2": -0.93, "HSE06": -0.67}, "methods_on_its_sign": "they agree", "mean_from_4_to_6_in_the_cell": {"r²SCAN+rVV10": -0.59, "RPBE": -0.72, "rev-vdW-DF2": -0.82, "HSE06": -0.33}}, {"reaction": "H(surface) + 1/2 F₂(g) → F(surface) + 1/2 H₂(g)", "mean_from_the_starting_surface": {"r²SCAN+rVV10": -3.7, "RPBE": -3.51, "rev-vdW-DF2": -3.65, "HSE06": -3.58}, "methods_on_its_sign": "they agree"}], "taking_off_an_atom": {"about": "The energy to take one atom of the surface into the gas, alone or with ligands from within 5 Å. PET-MAD-S ranked up to 12 unlike atoms that have enough within that reach, mostly with only their own and the nearest others, and DFT relaxed what the easiest of those left behind. That had no further search, so each value is an upper bound on its reaction's energy in this cell. A lone atom was taken from a modified site. Bonds and moves are net changes, since a like atom can drop into the hole. Only these products were tried.", "from_this_surface": [{"leaves_as": "SiF₃(g)", "its_unpaired_electrons_in_r²SCAN+rVV10": 1, "energy_eV": {"r²SCAN+rVV10": 3.01, "RPBE": 2.52, "rev-vdW-DF2": 2.9, "HSE06": 2.88}, "methods_on_the_sign": "they agree", "bonds_cut": {"Ge–Si": 1}, "its_ligands": "It had 3 of its 3 ligands already.", "atoms_tried": 4, "largest_move_of_the_rest_Å": 0.04}, {"leaves_as": "SiF₄(g)", "its_unpaired_electrons_in_r²SCAN+rVV10": 0, "energy_eV": {"r²SCAN+rVV10": 2.98, "RPBE": 2.4, "rev-vdW-DF2": 2.77, "HSE06": 2.72}, "methods_on_the_sign": "they agree", "bonds_cut": {"Ge–Si": 2, "Si–Si": 1, "Si–H": 1, "Si–F": 4}, "net_bonds_gained_by_the_rest": {"Ge–Si": 2, "Ge–H": 1}, "its_ligands": "It had none of its 4 ligands, and took 4 from other atoms.", "atoms_tried": 2, "largest_move_of_the_rest_Å": 3.96, "with_the_rest_in_its_lowest_known_form": {"about": "Another calculation reached a lower structure of the remaining atoms, by taking SiF₄ off the surface with H replaced by F (6 in the cell), in another structure of that surface. Getting there from this one may take several hops, which weren't calculated.", "energy_eV": {"r²SCAN+rVV10": 2.36, "RPBE": 1.69, "rev-vdW-DF2": 2.07, "HSE06": 2.13}}}, {"leaves_as": "GeF₄(g)", "its_unpaired_electrons_in_r²SCAN+rVV10": 0, "energy_eV": {"r²SCAN+rVV10": 8.85, "RPBE": 7.39, "rev-vdW-DF2": 8.16, "HSE06": 8.48}, "methods_on_the_sign": "they agree", "bonds_cut": {"Ge–Ge": 3, "Si–F": 4}, "net_bonds_gained_by_the_rest": {"Ge–Si": 2, "Ge–Ge": 1}, "its_ligands": "It had none of its 4 ligands, and took 4 from other atoms.", "atoms_tried": 1, "largest_move_of_the_rest_Å": 2.85, "with_the_rest_in_its_lowest_known_form": {"about": "Another calculation reached a lower structure of the remaining atoms, by taking GeF₄ off the surface with H replaced by F (6 in the cell), in another structure of that surface. Getting there from this one may take several hops, which weren't calculated.", "energy_eV": {"r²SCAN+rVV10": 6.4, "RPBE": 5.53, "rev-vdW-DF2": 6.13, "HSE06": 6.13}}}], "from_the_starting_surface": [{"leaves_as": "SiH(g)", "its_unpaired_electrons_in_r²SCAN+rVV10": 1, "energy_eV": {"r²SCAN+rVV10": 6.18, "RPBE": 5.19, "rev-vdW-DF2": 5.57, "HSE06": 5.98}, "methods_on_the_sign": "they agree", "bonds_cut": {"Ge–Si": 2, "Si–Si": 1, "Si–H": 1, "Ge–H": 1}, "net_bonds_gained_by_the_rest": {"Si–H": 1}, "its_ligands": "It had 1 of its 1 ligand, but by the net change it left 1 of those behind, and took 1 from other atoms.", "atoms_tried": 10, "largest_move_of_the_rest_Å": 1.93}, {"leaves_as": "GeH(g)", "its_unpaired_electrons_in_r²SCAN+rVV10": 1, "energy_eV": {"r²SCAN+rVV10": 5.93, "RPBE": 4.78, "rev-vdW-DF2": 5.34, "HSE06": 5.79}, "methods_on_the_sign": "they agree", "bonds_cut": {"Ge–Ge": 2, "Ge–Si": 1}, "its_ligands": "It had 1 of its 1 ligand already.", "atoms_tried": 10, "largest_move_of_the_rest_Å": 1.14, "with_the_rest_in_its_lowest_known_form": {"about": "Another calculation reached a lower structure of the remaining atoms, from another starting surface on the same held atoms. Getting there from this one may take several hops, which weren't calculated.", "energy_eV": {"r²SCAN+rVV10": 5.74, "RPBE": 4.57, "rev-vdW-DF2": 5.11, "HSE06": 5.59}}}]}, "the_modified_layer": {"about": "All in r²SCAN+rVV10, as means over each group. For the surface's own atoms, two numbers are the values before and after the modification. Bonds are judged by distance. A back bond joins two of the starting surface's atoms, other than H and terminal groups, and counts as broken once it's 25% longer or another atom has gone into it. ICOHP (more negative for a stronger covalent bond, and not a bond energy) and the bond order ICOBI come from our DFT code's own, still provisional projection, and compare only between bonds of the same elements. Bader's charges are left out where their basins are in doubt. Löwdin's depend on the projection, and show only trends.", "added_atoms": [{"atoms": "6 F, bonded to 1 Si", "height_over_those_Å": 0.83, "Bader_charge_e": -0.87, "Löwdin_charge_e": -0.47, "F–Si": {"length_Å": 1.591, "ICOHP_eV": -8.46, "ICOBI": 0.68}}], "lowest_and_highest_added_atom_over_the_starting_top_Å": [-0.54, 1.49], "mean_distance_to_the_nearest_like_added_atom_Å": {"F": 2.85}, "the_surface's_atoms": [{"atoms": "1 Si, bonded to 1 F of the added atoms", "rise_Å": -0.05, "Bader_charge_e": [0.96, 0.93], "change_of_Löwdin_charge_e": 0.5, "back_bonds_an_atom": {"before": 3.0, "kept": 1.0, "broken": 2.0, "new": {"Si": 2.0}}, "kept_back_bonds": {"to": "Ge", "length_Å": [2.383, 2.513], "ICOHP_eV": [-5.53, -4.9], "ICOBI": [0.93, 0.846]}}, {"atoms": "1 Si, bonded to 2 F of the added atoms", "rise_Å": 1.25, "Bader_charge_e": [0.26, null], "change_of_Löwdin_charge_e": 1.17, "back_bonds_an_atom": {"before": 4.0, "kept": 1.0, "broken": 3.0, "new": {"Si": 1.0}}, "kept_back_bonds": {"to": "Ge", "length_Å": [2.399, 2.373], "ICOHP_eV": [-5.38, -5.82], "ICOBI": [0.925, 0.855]}}, {"atoms": "1 lifted Si, bonded to 3 F of the added atoms", "rise_Å": 2.13, "Bader_charge_e": [0.85, 2.58], "change_of_Löwdin_charge_e": 1.54, "back_bonds_an_atom": {"before": 3.0, "kept": 0.0, "broken": 3.0, "new": {"Ge": 1.0}}}], "broken_back_bonds_in_the_cell": 12}, "levels_eV": {"about": "The edges are the highest filled and lowest empty levels on the mesh, from the vacuum over the top face. The whole slab's are often states of its untreated back, so the upper half's take only levels with a third or more of their weight above about the starting slab's middle, and can jump by 1 eV or more as a level crosses that share. They are a thin slab's, which may be surface states, and aren't the bulk's ionisation energy or electron affinity.", "edges": {"r²SCAN+rVV10": {"before": {"whole_slab": [-5.04, -3.58], "upper_half": [-5.04, -3.58]}, "after": {"whole_slab": [-5.87, -5.25], "upper_half": [-5.87, -5.25]}}, "HSE06": {"before": {"whole_slab": [-5.24, -3.4], "upper_half": [-5.24, -3.4]}, "after": {"whole_slab": [-6.06, -5.16], "upper_half": [-6.06, -5.16]}}}, "rise_of_the_vacuum_level_over_the_held_atoms'_potential": {"r²SCAN+rVV10": 0.9, "RPBE": 0.81, "rev-vdW-DF2": 0.85, "HSE06": 0.93}}, "other_structures": {"others_that_r²SCAN+rVV10_relaxed_to_within_0.01_to_0.2_eV_a_cell": 1, "some_with_other_sites_or_bonds (which needn't be the next lowest)": [{"r²SCAN+rVV10_energy_above_this_one_eV_a_cell": 0.22, "added_atoms": "6 F bonded to 1 Si. Broken bonds of the surface's own: 6. New ones: 5."}, {"r²SCAN+rVV10_energy_above_this_one_eV_a_cell": 0.64, "added_atoms": "4 F bonded to 1 Si; 2 F bonded to 1 Ge. Broken bonds of the surface's own: 0."}]}, "structure": {"about": "Relaxed in r²SCAN+rVV10, in Cartesian Å, and without its 54 deepest atoms.", "cell": [[11.067, 0.0, 0.0], [0.0, 11.067, 0.0], [0.0, 0.0, 30.0]], "added": ["F 2.12 1.45 14.09", "F 3.51 3.57 14.08", "F 1.16 3.58 13.13", "F 2.58 8.42 12.59", "F 9.14 7.38 12.18", "F 7.35 9.19 12.06"], "others": ["Si 2.48 2.73 13.24", "H 5.30 0.09 12.53", "H 0.21 10.93 12.50", "Ge 5.99 5.23 11.48", "Si 8.28 8.25 11.16", "Si 4.97 0.45 11.13", "Ge 3.27 2.20 11.10", "Si 0.53 10.56 11.09", "Si 2.13 8.74 11.08", "Ge 7.82 3.71 10.75", "Ge 4.30 4.14 9.98", "Ge 6.88 1.47 9.97", "Ge 10.05 4.58 9.94", "Ge 9.73 9.65 9.91", "Ge 1.11 6.77 9.90", "Si 6.90 6.86 9.88", "Si 4.02 9.70 9.87", "Si 1.46 1.28 9.82", "Si 5.50 8.31 8.63", "Ge 2.73 5.45 8.61"]}, "beyond_DFT": {"method": "The RPA is exact exchange and the random-phase approximation's correlation on PBEsol's orbitals, in our DFT code, as single points without spin on the r²SCAN+rVV10 structures, and rSE adds renormalised single excitations. The slabs have one shifted k-point, or 2×2 where that needed a large correction, and 10 Å or more of vacuum, and the response a cutoff of 200 eV, with our DFT code's own corrections for the mesh and that cutoff. A 2×2 mesh moved three such energies by at most 2%, and six with large corrections by 1 to 22% (about 0.02 eV at most). 400 eV moved three on Si(100) by about 1%. These values haven't been checked against measurements.", "k_mesh": "1×1", "reaction": "H(surface) + HF(g) → F(surface) + H₂(g)", "mean_from_the_starting_surface_eV": {"RPA": -0.83, "RPA+rSE": -0.95}}, "run_times": ["r²SCAN+rVV10 relaxation of the starting surface in our DFT code, with other functionals' single points (80 atoms): 508 s on 16 vCPUs (AMD EPYC).", "r²SCAN+rVV10 relaxations of a gas in our DFT code, with other functionals' single points, 8 runs (2 to 5 atoms): 29 to 1,851 s each on 8 vCPUs (AMD EPYC).", "relaxations with the treatment undone, on the learned potential PET-MAD-S (1.6): 68 s on 16 vCPUs (AMD EPYC 9755).", "r²SCAN+rVV10 relaxations of the surfaces that products leave behind, in our DFT code, with other functionals' single points, 3 runs (75 to 78 atoms): 1,415 to 8,333 s each on 16 vCPUs (AMD EPYC, Intel Xeon 6975P-C).", "HSE06 single points in our DFT code, from r²SCAN+rVV10's states (80 atoms): 94 s on one H200.", "HSE06 single points in our DFT code, from r²SCAN+rVV10's states, 2 runs (78 to 80 atoms): 52 to 121 s each on one H100.", "basin hopping on the learned potentials PET-MAD-XS and PET-MAD-S (1.6), 4 runs (80 atoms): 820 to 1,160 s each on 16 vCPUs (AMD EPYC).", "random changes to structures, with no calculation, 2 runs: 5 s each on 4 vCPUs (AMD EPYC, Intel Xeon).", "relaxations with a learned potential, and not DFT, 5 runs (80 atoms): 1 to 32 s each on one shared H100.", "r²SCAN+rVV10 relaxations of a coverage's candidates in our DFT code, with other functionals' single points, 2 runs (80 atoms): 2,084 to 3,078 s each on 16 vCPUs (AMD EPYC, AMD EPYC 9755).", "a look for atoms to remove, on the learned potential PET-MAD-S (1.6): 49 s on 16 vCPUs (Intel Xeon).", "the RPA on PBEsol's orbitals, in our DFT code, 3 runs (2 to 80 atoms): 11 to 67 s each on one H100.", "the RPA on PBEsol's orbitals, in our DFT code (2 atoms): 10 s on one H200."]}